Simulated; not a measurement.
{"formula": "Y3Ni2Al7", "space_group": "R-3m", "property": "optical response and colour of a metal", "method": {"name": "r²SCAN", "program": "dft", "known_error": "In our tests on 21 metals, its reflectance near 633 nm missed the measured one by 4 percentage points in the median, but by 19 to 28 in copper, TiN and AuAl₂, and in an earlier test by 38 in VN."}, "notes": ["The spectrum is that of independent particles, without local fields or spin–orbit coupling. The free electrons' damping isn't calculated, but taken as 0.1 eV. The transitions between bands are smeared by 0.1 eV, and their lifetimes, which would smooth peaks and dips, are left out.", "A reflectance is a flat surface's at normal incidence, and the colour is that of its mirror reflection in daylight. They and ε are means over polarisations. The film is free-standing and has that mean ε, and the sunlight is AM1.5G. The sphere is far smaller than the wavelength, and a value for a range is a mean over photon energy.", "The lowest plasmon is taken as the first energy at which ε₁ rises through zero with an ε₂ under 2, or under 5 if that zero is sharp. The strongest peak of energy loss can lie far higher. Over 8 eV ε₁ often grazes zero, so the plasmon can be many eV wide, and another zero could have counted. Its energy hasn't been tested against measurement."], "structure": {"cell": {"a": 5.431, "c": 25.285}, "sites": [["Y", "3a", 0, 0, 0], ["Y", "6c", 0, 0, 0.1437], ["Ni", "6c", 0, 0, 0.3351], ["Al", "3b", 0, 0, 0.5], ["Al", "18h", 0.1644, 0.8356, 0.2584]], "relaxed_in": "r²SCAN", "starting_structure": "a calculated one from the Alexandria database"}, "values": {"unscreened_plasma_energy_of_free_electrons_eV": 4.16, "least_unscreened_plasma_energy_over_polarisations_eV": 3.32, "polarisation_of_plasmon_and_onset": "across c", "lowest_plasmon_eV": 15.01, "interband_onset_eV": null, "reflectance_percent": {"450 nm": 54, "550 nm": 53, "633 nm": 52, "650 nm": 51}, "permittivity_at_633_nm": {"ε1": 6.6, "ε2": 22}, "interband_ε2": {"0.5 eV": 57, "0.75 eV": 28, "1 eV": 20, "1.25 eV": 18, "1.5 eV": 18, "2 eV": 22, "3 eV": 18, "5 eV": 8.7}, "colour_CIELAB": {"L*": 78, "a*": 0, "b*": -1, "C*": 1}, "sunlight_absorbed_by_an_opaque_piece_percent": 44, "daylight_through_a_10_nm_film_percent": 20, "width_of_hyperbolic_range_eV": 0.0, "absorption_of_a_small_sphere_in_water_um2_per_um3": {"400 to 700 nm": 12, "700 to 1350 nm": 6.6}, "mean_interband_ε2_from_800_to_2500_nm": 25}, "ground_state": {"method": "r²SCAN", "program": "dft", "energy_above_hull_meV_per_atom": 17, "magnetic_order": "none"}, "notes_on_the_results": {"notes": ["The free electrons' plasma energy is 4.16 eV (4.5 across c and 3.3 along c). The plasmon is given for light polarised across c, where the crystal conducts best. That polarisation's ε₁ first rises through zero at 1.22 eV, but with an ε₂ of 15 that is too damped to count as a plasmon. The lowest zero that is sharp, or has little loss, is the plasmon at 15.01 eV.", "Up to 8 eV, the mean ε₂ of the transitions between bands has a local peak of 23 at 2.1 eV. For light polarised across c, the ε₂ of the transitions between bands is already over 1 at 0.3 eV, the lowest energy that is looked at, so no onset is given. A clear window, in which it stays under 1 just above the plasmon, is looked for only where the plasmon lies under 5 eV.", "At 633 nm, depending on the polarisation, it reflects 51% across c and 53% along c, a contrast of 3 points by the unrounded values.", "The absorption of a small sphere of it in water has no strong, clear peak between 0.5 and 5 eV, but rises to 61 μm² per μm³ by 5 eV. The sphere's plasmon needs ε₁ near −3.5 and a small ε₂.", "From 2.54 eV to 2.72 eV, ε₁ is negative for one polarisation and positive for another. But to count as hyperbolic it has to be larger in size than ε₂ in both, and no such range is 0.05 eV wide. Within that stretch it comes nearest at 2.70 eV, where ε is −0.38 + 18i across c and 0.60 + 24i along c."]}, "run_times": {"this_property": ["r²SCAN single point with independent-particle optics (12 atoms, 256 k-points, 136 bands, k·p interpolation between the k-points): 66 s on 4 vCPUs (AMD EPYC)."]}}